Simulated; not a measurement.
{"formula": "SbO(PO4)", "space_group": "P2_12_12_1", "property": "orbital make-up of the electronic states", "method": {"name": "r²SCAN, with Löwdin's projections of the states", "program": "our DFT code", "known_error": "In our tests on 61 crystals, our DFT code and VASP agreed within 0.05 eV on a centre and 1 point on a share nine times in ten, but another choice of orbitals often changes a share by 10 to 60% of itself, and typically moves a centre by 0.1 eV, or by 0.3 for an early metal's d and 0.7 for a metal's p."}, "notes": ["Our DFT code projects the states on free atoms' orbitals, made orthogonal by Löwdin's method, and our own script averages over energy, so counts and shares are approximate.", "A shell's centre is the mean energy of the middle 80% of its filled states, over all its element's atoms, and its marks are the means around their 10% and 90% points. Its count includes its share of the bonds, so a formally empty shell has one too.", "What a shell has below the lowest energy that is counted, as in the 2s bands of N, O and F, is left out, so its count can be short.", "Energies are from the valence-band top, and states are counted down to −12 eV, or −17 for Sb 5s. A shell may have gaps between its marks, so its centre is a mean and needn't be a level. Weight in a distant band can pull a mark far out, and the centre too.", "The shares of the highest filled and the lowest empty state are means over any states that are degenerate with them. Those within 0.3 eV can differ, since a flatter band nearby can outweigh that state.", "The rest of the states lies in shells that aren't named, such as most elements' outer s, or in no orbital, as between the atoms.", "These states are calculated without spin–orbit coupling, which would split Sb 5p.", "The remaining notes are on the crystal's structure and ground state.", "The gap in r²SCAN is typically 20 to 30% too narrow, by our tests."], "caution": "The crystal's structure or ground state is in some doubt; see the notes after the results.", "structure": {"cell": {"a": 4.829, "b": 8.578, "c": 8.983}, "sites": [["Sb", "4a", 0.1195, 0.1479, 0.3976], ["P", "4a", 0.1084, 0.5337, 0.7854], ["O", "4a", 0.0511, 0.5044, 0.9523], ["O", "4a", 0.0837, 0.8261, 0.0368], ["O", "4a", 0.1607, 0.0201, 0.806], ["O", "4a", 0.1791, 0.5914, 0.2428], ["O", "4a", 0.2114, 0.7005, 0.7527]], "relaxed_in": "r²SCAN", "starting_structure": "a guess, made by putting other elements into another crystal's structure, and relaxing or resizing it with learned potentials"}, "values": {"filled_shells": {"Sb 5s": {"electrons_per_atom": 0.7, "centre_eV": -9.22, "lower_mark_eV": -10.8, "upper_mark_eV": -4.7}, "Sb 5p": {"electrons_per_atom": 1.1, "centre_eV": -5.9, "lower_mark_eV": -8.8, "upper_mark_eV": -2.5}, "P 3p": {"electrons_per_atom": 1.1, "centre_eV": -5.49, "lower_mark_eV": -8.1, "upper_mark_eV": -2.9}, "O 2p": {"electrons_per_atom": 5.0, "centre_eV": -2.83, "lower_mark_eV": -7.3, "upper_mark_eV": -0.7}}, "shares_within_0.3_eV_of_the_valence_band_top_percent": {"O 2p": 98, "the rest": 1}, "shares_within_0.3_eV_of_the_conduction_band_bottom_percent": {"Sb 5s": 45, "O 2p": 26, "Sb 5p": 2, "the rest": 27}, "shares_of_the_highest_filled_state_percent": {"O 2p": 98, "the rest": 1}, "shares_of_the_lowest_empty_state_percent": {"Sb 5s": 46, "O 2p": 24, "Sb 5p": 1, "the rest": 28}}, "ground_state": {"method": "r²SCAN", "program": "our DFT code", "energy_above_hull_meV_per_atom": 13, "magnetic_order": "none"}, "notes_on_the_results": {"notes": ["The remaining notes are on the crystal's structure and ground state.", "The crystal lies 13 meV per atom above another structure of this formula, a measured one (COD 1530584) in space group C2/c."]}, "run_times": {"this_property": ["Our DFT code, r²SCAN single point with density of states (28 atoms, 45 k-points, 588-point k-mesh for the density of states): 1.7 min on 16 vCPUs (AMD EPYC)."]}}